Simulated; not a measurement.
{"formula": "Sr2CrPd3As4", "space_group": "P-4m2", "property": "relaxed structure and formation energy", "method": {"name": "r²SCAN", "program": "dft", "known_error": "On magnetic metals in our tests, it missed measured formation enthalpies by 0.08 eV per atom and volumes by 2% on average. Its competing phases and elements may have used any of our builds. Put on one zero, their energies agreed within 0.13 meV per atom in nine of ten, but about one magnetic run in fifty ended in another state."}, "notes": ["A learned potential took the relaxation's first steps, and DFT finished it. No distortion of lower symmetry was looked for, except any that an order of spins or orbitals brings, so the crystal may be unstable against one.", "The hull is built from a list of measured and predicted phases of these elements, in the same method. Most of those were relaxed by a learned potential and then loosely by DFT, which in a few left the potential's cell as it was.", "In our tests the cohesive energies of 22 transition metals missed by 0.4 eV per atom on average, and a compound carries its elements' errors in proportion.", "The states at the Fermi level are averaged over about 0.1 eV.", "A label such as Pd1 counts that element's sites, in the structure's order.", "Our list of phases has no other structure of this formula, so none was compared.", "r²SCAN puts the magnetic metals Cr, Fe and Co too low in energy beside many of their compounds, so one that has been made can seem unstable, most of all where that element is among its competing phases. In our tests, the formation energies of CoSb, Co₂P, Zr₂Co, HfCo₂, FeGe, FeSi and Cr₃Si lay about 0.1 to 0.2 eV per atom above measured ones, but those of Pt's alloys with Cr or Fe (CrPt₃, FePt, FePt₃ and Fe₃Pt) lay about as far below.", "r²SCAN can give a metal moments that are too large, or that the real one lacks, and can choose the wrong order."], "structure": {"cell": {"a": 4.402, "c": 10.388}, "sites": [["Sr", "2g", 0, 0.5, 0.2566], ["Cr", "1a", 0, 0, 0], ["Pd", "1b", 0.5, 0.5, 0], ["Pd", "2g", 0, 0.5, 0.6202], ["As", "1c", 0.5, 0.5, 0.5], ["As", "1d", 0, 0, 0.5], ["As", "2g", 0, 0.5, 0.8668]], "relaxed_in": "r²SCAN", "before_relaxation": {"source": "a calculated one from the Alexandria database", "space_group": "P-4m2", "cell": {"a": 4.386, "c": 10.568}, "sites": [["Sr", "2g", 0, 0.5, 0.2536], ["Cr", "1a", 0, 0, 0], ["Pd", "1b", 0.5, 0.5, 0], ["Pd", "2g", 0, 0.5, 0.6272], ["As", "1c", 0.5, 0.5, 0.5], ["As", "1d", 0, 0, 0.5], ["As", "2g", 0, 0.5, 0.8705]]}}, "values": {"formation_energy_eV_per_atom": -0.795, "energy_above_hull_meV_per_atom": 47, "cohesive_energy_eV_per_atom": 3.88, "band_gap_eV": 0.0, "states_at_fermi_level_per_eV_per_atom": 0.5, "unenhanced_sommerfeld_coefficient_mJ_per_K2_per_mol_of_atoms": 1.17, "density_g_per_cm3": 6.98, "volume_Å3_per_atom": 20.13, "magnetic_order": "antiferromagnetic", "kind_of_order_is_decided_in_this_method": true, "net_moment_μB_per_formula_unit": 0.0, "dimensions_of_bonding": 3, "is_polar": false, "nearest_neighbours_Å": {"Pd–As": 2.53, "Cr–As": 2.6, "Sr–As": 3.35}, "neighbours": {"Sr": "8 As (4 at 3.35 and 4 at 3.37 Å) and 6 Pd (4 at 3.37 and 2 at 3.46 Å)", "Cr": "4 As at 2.60 Å and 4 Pd at 3.11 Å [CrAs₄ tetrahedron, angles 106 to 116°]", "Pd1": "4 As at 2.60 Å and 4 Cr at 3.11 Å [PdAs₄ tetrahedron, angles 106 to 116°]", "Pd2": "5 As (4 at 2.53 and 1 at 2.56 Å) [distorted PdAs₅ square pyramid]", "As1 and As2": "4 Pd at 2.53 Å and 4 Sr at 3.35 Å", "As3": "3 Pd (1 at 2.56 and 2 at 2.60 Å), 2 Cr at 2.60 Å and 4 Sr at 3.37 Å"}, "shortest_distances_of_other_pairs_Å": {"Sr–Cr": 3.46, "Pd–Pd": 3.99}, "lowest_mixture_of_other_formulas": [{"formula": "Sr2Pd3As3", "space_group": "Immm", "share_of_atoms": 0.8, "formation_energy_eV_per_atom": -0.951, "structure_is_by_analogy": true}, {"formula": "CrAs", "space_group": "P6_3/mmc", "share_of_atoms": 0.2, "formation_energy_eV_per_atom": -0.404, "structure_is_from": "the Materials Project"}], "energy_above_that_mixture_meV_per_atom": 47}, "notes_on_the_results": {"notes": ["Through its 8 As, Sr shares faces with 4 Sr and 5 Pd, edges with 4 Sr, 2 Cr and 2 Pd, and corners with 4 Sr, 4 Cr and 8 Pd. Through its 4 As, Cr shares edges with 4 Sr and 4 Pd, and corners with 8 Sr, 4 Cr (Cr–As–Cr 116°) and 4 Pd. Through its 4 As, Pd1 shares edges with 4 Sr and 4 Cr, and corners with 8 Sr and 8 Pd (Pd–As–Pd 116 to 122°). Through its 5 As, Pd2 shares faces with 5 Sr, edges with 4 Pd, and corners with 4 Sr, 2 Cr and 6 Pd (Pd–As–Pd 121 to 122°).", "The formation energy is relative to fcc Sr (ferromagnetic in r²SCAN, unlike the real metal; the moments lower that metal by about 8 meV per Sr atom), antiferromagnetic bcc Cr, fcc Pd (ferromagnetic in r²SCAN, unlike the real metal; the moments lower that metal by about 10 meV per Pd atom) and black As (not its usual form)."]}, "run_times": {"relaxation_and_ground_state": ["The learned potential PET-OMat, first guess at the structure, which DFT may not use (10 atoms): 8 s on 4 vCPUs (Intel Xeon).", "r²SCAN single point, 5 runs (10 atoms, spin-polarised): from 14 s (196 k-points, light settings) to 27 s (256 k-points, light settings) on 4 vCPUs (AMD EPYC), summing to 1.7 min.", "r²SCAN single point, 11 runs (spin-polarised): from 14 s (20 atoms, 100 k-points, light settings) to 95 s (40 atoms, 128 k-points) on 16 vCPUs (AMD EPYC), summing to 6.5 min.", "r²SCAN relaxation, 5 runs (spin-polarised): from 23 s (10 atoms, 196 k-points, 5 steps) to 60 s (40 atoms, 81 k-points, 4 steps) on 16 vCPUs (AMD EPYC), summing to 3.7 min.", "r²SCAN single point with band energies (20 atoms, 256 k-points, bands at 70 k-points, spin-polarised): 70 s on 16 vCPUs (AMD EPYC).", "Together these used 3.2 vCPU-hours."]}}